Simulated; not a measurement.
{"formula": "AgAuO2", "space_group": "P2_1/c", "property": "point defect", "of": {"defect": "S on O's site"}, "method": {"name": "HSE06 supercell at one k-point, with the atoms held where r²SCAN left them after a search in PBEsol, and corrected for its size", "program": "VASP 6.6.1, with our DFT code for the band gap and the permittivities, and pydefect 0.10.1 for the correction"}, "notes": ["Charges from +2 to −2 were calculated, in a supercell of 64 atoms whose images lie 10.3 Å apart. There, at one mean-value k-point, away from Γ, VASP relaxed 15 defect structures with PBEsol, and then, with r²SCAN, the best at each charge that the defect held. A relaxation stops, often at its first step in the second functional, once it is predicted to gain under 4 meV more in the first or 8 meV in the second, and that gain is counted. One that runs out of steps may have up to 50 meV left. The size correction (after Kumagai and Oba) uses a static permittivity of 8.6 to 17.8 by axis.", "An electron that might trap itself beside it wasn't sought. Only the nearest neighbours are listed, so longer bonds may be left out.", "The remaining notes are on the crystal's structure and ground state.", "r²SCAN puts Cu's and Ag's filled d levels too high, so such a compound's gap is typically 0.8 to 1.5 eV too narrow, and can close."], "caution": "The crystal's structure or ground state is in some doubt; see the notes after the results.", "values": {"host_band_gap_eV": 1.81, "stable_charges": [0], "transition_levels": []}, "structure": {"cell": {"a": 5.663, "b": 3.852, "c": 5.478, "beta": 104.6}, "sites": [["Ag", "2a", 0, 0, 0], ["Au", "2d", 0.5, 0, 0.5], ["O", "4e", 0.3021, 0.2062, 0.7202]], "relaxed_in": "r²SCAN", "starting_structure": "a calculated one from the Materials Project"}, "ground_state": {"method": "r²SCAN", "program": "our DFT code", "energy_above_hull_meV_per_atom": 0, "magnetic_order": "none"}, "notes_on_the_results": {"notes": ["VASP then ran HSE06 on one of the defect's structures and on the perfect cell, with the atoms held. Those are the states that were stable in r²SCAN or might become so, and the hybrid hasn't tested any other charge. The valence-band top is the perfect cell's highest level, moved by r²SCAN's step from its k-point to the true top, and the gap of 1.8 eV is HSE06's by our DFT code. These values leave out spin–orbit coupling, which widens the ground state's gap by 0.03 eV.", "The defect is neutral at every Fermi level, with no level found in the gap. No positive state was found to be stable in the gap. No negative state was found to be stable in the gap.", "Counting from the valence-band top, the study from r²SCAN's energies, in the same gap, has no level in the gap.", "At a charge of 0, it has 2 Au at 2.29 Å and 2 Ag at 2.31 to 2.69 Å, where O had 2 Au at 2.01 Å and 2 Ag at 2.15 to 2.69 Å, and lies 0.3 Å off the site.", "The remaining notes are on the crystal's structure and ground state.", "Only estimates put some other structures of this formula higher, so one may still be lower. They rest partly on a stored DFT result in VASP's r²SCAN, shifted by a fit to the scale of our DFT code's r²SCAN, and partly on a structure that a learned potential relaxed, and DFT didn't."], "on_the_method": {"known_error": "This sort of defect wasn't checked systematically, but donors' levels deeper than 0.1 eV were 0.3 eV from measured ones on average, and anion vacancies' 0.5 eV."}}, "run_times": {"this_property": ["Our DFT code, r²SCAN single point (8 atoms, 90 k-points): 6 s on 4 vCPUs (AMD EPYC).", "Our DFT code, HSE06 single point with band energies (8 atoms, 147 k-points, bands at 3 k-points): 68 s on 16 vCPUs (AMD EPYC).", "Our DFT code, r²SCAN single point with band energies (8 atoms, 160 k-points, bands at 4 k-points): 8 s on 4 vCPUs (AMD EPYC).", "Our DFT code, r²SCAN DFPT Γ-point phonons, permittivity and Born charges with their ground state (8 atoms, 210 k-points, further k-points of its own for the field's response): 49 s on 16 vCPUs (AMD EPYC).", "pydefect, finite-size charge corrections, 12 runs: 2 to 3 s each on 4 vCPUs (AMD EPYC), summing to 28 s.", "Its runs, timed or not, include those on the perfect crystal, and the semilocal search for the defect's structures."]}}